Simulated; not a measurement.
{"formula": "C2H12FFeN6O8S2", "space_group": "C2/c", "property": "electric field gradients and quadrupole couplings", "method": {"name": "r²SCAN+rVV10", "program": "dft", "known_error": "In our tests on 74 crystals, none a known magnet or with a U, 83 quadrupole couplings lay typically 10% from the measured ones, but small ones can be far off, and in four salts with nearly degenerate d orbitals Fe's Mössbauer splittings were mostly 1.6 to 3 times too large."}, "notes": ["The gradients are for atoms at rest. Vzz is the tensor's principal value of largest size. A coupling is the size of eQVzz/h, for the isotope's tabulated quadrupole moment Q (Stone, IAEA, INDC(NDS)-0833, 2021). A site's number counts its element's sites in the structure's order.", "The gradients are those of the magnetic state, whose order, uneven filling of the orbitals or slight distortion can give a site a gradient or an asymmetry that the structure's symmetry forbids. Where it makes a site's atoms differ, the largest is given. An NQR line leaves out the hyperfine field of that order, which would split it.", "Our tests had no ²H, and no ¹⁴N in a molecule. Where water or a CH₃, NH₃ or NH₄ group turns, a measured coupling is an average, and can be far smaller.", "The remaining notes are on the crystal's structure and ground state.", "Without a U, the gap in r²SCAN+rVV10 of a compound with moments on an open d shell can be several times too narrow.", "r²SCAN+rVV10 can choose the wrong magnetic order, or give one to a crystal that really has none."], "caution": "Some of these results are doubtful; see the notes after them.", "structure": {"cell": {"a": 10.88, "b": 15.784, "c": 7.032, "beta": 97.59}, "sites": [["Fe", "4a", 0, 0, 0], ["C", "8f", 0.0811, 0.3273, 0.0557], ["O", "8f", 0.123, 0.0873, 0.1152], ["O", "8f", 0.1334, 0.0813, 0.4611], ["O", "8f", 0.2077, 0.4879, 0.6971], ["O", "8f", 0.2199, 0.3347, 0.6834], ["N", "8f", 0.0187, 0.2563, 0.0059], ["N", "8f", 0.0341, 0.4015, 0.9929], ["N", "8f", 0.1896, 0.3247, 0.1666], ["H", "8f", 0.0452, 0.4036, 0.5992], ["H", "8f", 0.0673, 0.2611, 0.5666], ["H", "8f", 0.0522, 0.1988, 0.0507], ["H", "8f", 0.0873, 0.4538, 0.0197], ["H", "8f", 0.2223, 0.2688, 0.2244], ["H", "8f", 0.2325, 0.3798, 0.2086], ["S", "8f", 0.2114, 0.0856, 0.2998], ["F", "4e", 0, 0.9479, 0.25]], "relaxed_in": "r²SCAN+rVV10", "starting_structure": "a measured one from the Crystallography Open Database"}, "values": {"sites": {"Fe": {"Vzz_1e21_V_per_m2": 3.4, "asymmetry": 0.59}, "C": {"Vzz_1e21_V_per_m2": 2.79, "asymmetry": 0.06}, "O1": {"Vzz_1e21_V_per_m2": 13.8, "asymmetry": 0.27, "isotope": "17O", "quadrupole_coupling_size_MHz": 8.56, "highest_NQR_line_MHz": 2.53}, "O2": {"Vzz_1e21_V_per_m2": 13.6, "asymmetry": 0.29, "isotope": "17O", "quadrupole_coupling_size_MHz": 8.45, "highest_NQR_line_MHz": 2.49}, "O3": {"Vzz_1e21_V_per_m2": 12.8, "asymmetry": 0.05, "isotope": "17O", "quadrupole_coupling_size_MHz": 7.91, "highest_NQR_line_MHz": 2.37}, "O4": {"Vzz_1e21_V_per_m2": 13.2, "asymmetry": 0.08, "isotope": "17O", "quadrupole_coupling_size_MHz": 8.14, "highest_NQR_line_MHz": 2.44}, "N1": {"Vzz_1e21_V_per_m2": -8.57, "asymmetry": 0.32, "Vzz_axis": "at 88° to the line to its nearest atom, an H", "isotope": "14N", "quadrupole_coupling_size_MHz": 4.24, "highest_NQR_line_MHz": 3.52}, "N2": {"Vzz_1e21_V_per_m2": -8.43, "asymmetry": 0.34, "Vzz_axis": "at 87° to the line to its nearest atom, an H", "isotope": "14N", "quadrupole_coupling_size_MHz": 4.17, "highest_NQR_line_MHz": 3.48}, "N3": {"Vzz_1e21_V_per_m2": -8.09, "asymmetry": 0.38, "Vzz_axis": "at 87° to the line to its nearest atom, an H", "isotope": "14N", "quadrupole_coupling_size_MHz": 4.0, "highest_NQR_line_MHz": 3.38}, "H1": {"Vzz_1e21_V_per_m2": 3.57, "asymmetry": 0.17, "isotope": "2H", "quadrupole_coupling_size_MHz": 0.247, "highest_NQR_line_MHz": 0.196}, "H2": {"Vzz_1e21_V_per_m2": 3.62, "asymmetry": 0.19, "isotope": "2H", "quadrupole_coupling_size_MHz": 0.25, "highest_NQR_line_MHz": 0.199}, "H3": {"Vzz_1e21_V_per_m2": 3.34, "asymmetry": 0.2, "isotope": "2H", "quadrupole_coupling_size_MHz": 0.231, "highest_NQR_line_MHz": 0.185}, "H4": {"Vzz_1e21_V_per_m2": 3.39, "asymmetry": 0.21, "isotope": "2H", "quadrupole_coupling_size_MHz": 0.234, "highest_NQR_line_MHz": 0.188}, "H5": {"Vzz_1e21_V_per_m2": 3.19, "asymmetry": 0.22, "isotope": "2H", "quadrupole_coupling_size_MHz": 0.221, "highest_NQR_line_MHz": 0.178}, "H6": {"Vzz_1e21_V_per_m2": 3.47, "asymmetry": 0.19, "isotope": "2H", "quadrupole_coupling_size_MHz": 0.24, "highest_NQR_line_MHz": 0.191}, "S": {"Vzz_1e21_V_per_m2": 2.81, "asymmetry": 0.99, "isotope": "33S", "quadrupole_coupling_size_MHz": 4.72, "highest_NQR_line_MHz": 2.72}, "F": {"Vzz_1e21_V_per_m2": 8.41, "asymmetry": 0.45}}}, "ground_state": {"method": "r²SCAN+rVV10", "program": "dft", "energy_above_hull_meV_per_atom": 30, "magnetic_order": "antiferromagnetic"}, "notes_on_the_results": {"notes": ["By Löwdin's projections, N1's p orbital along the axis of Vzz holds 1.69 electrons, and the two across it 1.28 each on average; N2's p orbital along the axis of Vzz holds 1.69 electrons, and the two across it 1.29 each on average; N3's p orbital along the axis of Vzz holds 1.68 electrons, and the two across it 1.29 each on average. These counts move charge from anions to cations, so they compare only between sites with like neighbours, and to about 0.03 electron. In our tests such counts followed large changes of a gradient, but not always those of about 10%.", "Where the asymmetry is near 1, Vzz's sign and axis say little."]}, "run_times": {"this_property": ["r²SCAN+rVV10 single point with electric field gradients (64 atoms, 72 k-points, spin-polarised): 2.1 min on 16 vCPUs (AMD EPYC).", "r²SCAN+rVV10 single point (64 atoms, 72 k-points, spin-polarised): 3.3 min on 16 vCPUs (AMD EPYC).", "Together these used 87 vCPU-minutes."]}}